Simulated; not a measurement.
{"formula": "CuZnAl", "space_group": "Imm2", "property": "optical response and colour of a metal", "method": {"name": "r²SCAN", "program": "dft", "known_error": "In our tests on 21 metals, its reflectance near 633 nm missed the measured one by 4 percentage points in the median, but by 19 to 28 in copper, TiN and AuAl₂, and in an earlier test by 38 in VN."}, "notes": ["The spectrum is that of independent particles, without local fields or spin–orbit coupling. The free electrons' damping isn't calculated, but taken as 0.1 eV. The transitions between bands are smeared by 0.1 eV, and their lifetimes, which would smooth peaks and dips, are left out.", "A reflectance is a flat surface's at normal incidence, and the colour is that of its mirror reflection in daylight. They and ε are means over polarisations. The film is free-standing and has that mean ε, and the sunlight is AM1.5G. The sphere is far smaller than the wavelength, and a value for a range is a mean over photon energy.", "r²SCAN puts the filled d bands of Cu too high, so any transitions from them begin too low, in a true metal by some tenths of an eV.", "The lowest plasmon is taken as the first energy at which ε₁ rises through zero with an ε₂ under 2, or under 5 if that zero is sharp. The strongest peak of energy loss can lie far higher. Over 8 eV ε₁ often grazes zero, so the plasmon can be many eV wide, and another zero could have counted. Its energy hasn't been tested against measurement."], "structure": {"cell": {"a": 2.92, "b": 3.564, "c": 7.784}, "sites": [["Cu", "2a", 0, 0, 0], ["Zn", "2a", 0, 0, 0.3348], ["Al", "2a", 0, 0, 0.6628]], "relaxed_in": "r²SCAN", "starting_structure": "a calculated one from the Alexandria database"}, "values": {"unscreened_plasma_energy_of_free_electrons_eV": 7.52, "least_unscreened_plasma_energy_over_polarisations_eV": 4.56, "polarisation_of_plasmon_and_onset": "along b", "lowest_plasmon_eV": 15.81, "interband_onset_eV": null, "reflectance_percent": {"450 nm": 69, "550 nm": 76, "633 nm": 76, "650 nm": 76}, "permittivity_at_633_nm": {"ε1": -20, "ε2": 24}, "interband_ε2": {"0.5 eV": 74, "0.75 eV": 100, "1 eV": 79, "1.25 eV": 40, "1.5 eV": 28, "2 eV": 23, "3 eV": 15, "5 eV": 5.5}, "plasmonic_quality_−ε1/ε2_at_633_nm": 0.84, "colour_CIELAB": {"L*": 90, "a*": -1, "b*": 4, "C*": 4}, "sunlight_absorbed_by_an_opaque_piece_percent": 23, "daylight_through_a_10_nm_film_percent": 17, "width_of_hyperbolic_range_eV": 0.0, "absorption_of_a_small_sphere_in_water_um2_per_um3": {"400 to 700 nm": 9.3, "700 to 1350 nm": 2.3}, "mean_interband_ε2_from_800_to_2500_nm": 67}, "ground_state": {"method": "r²SCAN", "program": "dft", "energy_above_hull_meV_per_atom": 93, "magnetic_order": "none"}, "notes_on_the_results": {"notes": ["The free electrons' plasma energy is 7.52 eV (8.6 along a, 8.7 along b and 4.6 along c). The plasmon is given for light polarised along b, where the crystal conducts best. With the transitions between bands, the lowest plasmon lies at 15.81 eV, where that polarisation's ε₁ rises through zero and ε₂, with the free electrons' part, is 0.62.", "Up to 8 eV, the mean ε₂ of the transitions between bands has a local peak of 103 at 0.8 eV. For light polarised along b, the ε₂ of the transitions between bands is already over 1 at 0.3 eV, the lowest energy that is looked at, so no onset is given. A clear window, in which it stays under 1 just above the plasmon, is looked for only where the plasmon lies under 5 eV.", "At 633 nm, by axis, ε is −33 + 13i along a, −29 + 26i along b and 2.1 + 33i along c. Depending on the polarisation, it reflects 88% along a, 80% along b and 61% along c, a contrast of 28 points by the unrounded values.", "The absorption of a small sphere of it in water has no strong, clear peak between 0.5 and 5 eV, but rises to 75 μm² per μm³ by 5 eV. The sphere's plasmon needs ε₁ near −3.5 and a small ε₂.", "From 1.53 eV to 2.06 eV, ε₁ is negative for one polarisation and positive for another, and that is the widest of several such stretches. But to count as hyperbolic it has to be larger in size than ε₂ in both, and no such range is 0.05 eV wide. Within that stretch it comes nearest at 1.72 eV, where ε is −44 + 21i along a, −31 + 30i along b and 5.8 + 29i along c."]}, "run_times": {"this_property": ["r²SCAN single point with independent-particle optics (3 atoms, 1,536 k-points, 768-point k-mesh for the optics, 33 bands, k·p interpolation between the k-points): 61 s on 4 vCPUs (Intel Xeon)."]}}